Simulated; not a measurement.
{"formula": "Ti2RuPd", "space_group": "P4/mmm", "property": "electric field gradients and quadrupole couplings", "method": {"name": "r²SCAN", "program": "our DFT code", "known_error": "In our tests on 74 crystals, 83 quadrupole couplings of various elements lay typically 10% from the measured ones, and within 25% four times in five, though small ones can be far off."}, "notes": ["The gradients are for atoms at rest. Vzz is the tensor's principal value of largest size. A coupling is the size of eQVzz/h, for the isotope's tabulated quadrupole moment Q (Stone, IAEA, INDC(NDS)-0833, 2021).", "The gradient at Pd is what is left of large parts that cancel. In our repeats of gradients over 0.3 × 10²¹ V/m² that passed our other checks, our DFT code's and VASP's sizes differed by over a quarter at 3 of 36 sites of Pd and 12 of 55 of Pt."], "caution": "Some of these results are doubtful; see the notes after them.", "structure": {"cell": {"a": 3.084, "c": 6.315}, "sites": [["Ti", "2g", 0, 0, 0.2375], ["Ru", "1c", 0.5, 0.5, 0], ["Pd", "1d", 0.5, 0.5, 0.5]], "relaxed_in": "r²SCAN", "starting_structure": "a calculated one from the Alexandria database"}, "values": {"sites": {"Ti": {"Vzz_1e21_V_per_m2": 0.42, "asymmetry": 0.0, "Vzz_axis": "along c", "isotope": "49Ti", "quadrupole_coupling_size_MHz": 2.52, "highest_NQR_line_MHz": 0.54}, "Ru": {"Vzz_1e21_V_per_m2": 3.3, "asymmetry": 0.0, "isotope": "101Ru", "quadrupole_coupling_size_MHz": 36.7, "highest_NQR_line_MHz": 11.0}, "Pd": {"Vzz_1e21_V_per_m2": -0.95, "asymmetry": 0.0, "isotope": "105Pd", "quadrupole_coupling_size_MHz": 15.2, "highest_NQR_line_MHz": 4.55}}}, "ground_state": {"method": "r²SCAN", "program": "our DFT code", "energy_above_hull_meV_per_atom": 62, "magnetic_order": "none"}, "notes_on_the_results": {"notes": ["At Ru and Pd, a coarser mesh of k-points may change the gradient by up to a quarter, or by 0.04 × 10²¹ V/m² where it is small."]}, "run_times": {"this_property": ["Our DFT code, r²SCAN single point with electric field gradients (4 atoms, 16,224 k-points): 16 s on 16 vCPUs (AMD EPYC).", "Our DFT code, r²SCAN single point with electric field gradients (4 atoms, 6,084 k-points): 23 s on 4 vCPUs (AMD EPYC).", "Together these used 5.8 vCPU-minutes."]}}